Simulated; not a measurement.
{"material": "amorphous Zn₆₄Sn₂₉Ga₇ oxide", "nominal_atomic_percent": {"Ga": 3.01, "O": 56.99, "Sn": 12.47, "Zn": 27.53}, "how_its_cells_were_made": "The learned potential PET-MAD-S 1.6 cooled 6 melts of about 100 atoms (starting temperature 3200 to 3700 K) at 69 to 82 K/ps, with its pressure corrected to DFT's, to 45% of their starting temperature, and then to 300 K in a few ps. VASP, in r²SCAN+rVV10 without spin, then relaxed each glass's atoms and volume at 0 K. Springs kept the hot anions from pairing. So fast a quench leaves more disorder than a real glass has, and the composition may really crystallise or unmix.", "cells": 6, "density": {"method": "The volume that VASP's r²SCAN+rVV10 gave after the learned potential's quench.", "known_error": "It was 4% from the measured density (root mean square) in 45 oxide glasses and dense films.", "g_per_cm3": 5.98}, "thermal_conductivity": {"method": "Calculated by the harmonic theory of Allen and Feldman, in r²SCAN+rVV10 without spin, by our plane-wave PAW DFT code. That relaxed each cell's atoms again at its volume, to 0.003 eV/Å, and found its force constants by perturbation theory, at 500 eV and Γ. They were interpolated to 4×4×4 wavevectors, with the long-ranged forces of the Born charges. A mode's diffusivity sums its couplings to the others by the heat flux, and we gave that sum's delta function a Gaussian's standard deviation of 0.95 to 0.99 meV, which is four spacings of the lower half of the modes. The modes have Bose–Einstein statistics, and the structure is frozen at every temperature. Anharmonicity, the long free paths of sound waves, any electrons' heat and a film's interfaces are left out.", "known_error": "It usually reads low, and it failed its check on films. For about 55 bulk oxide glasses at room temperature, it gave a median 0.8 of the measured value, and 0.65 to 1.1 for eight in ten. About a quarter of those were measured as diffusivities, which we multiplied by our own heat capacities. For 19 oxide and nitride films the median was 0.8 too, but that range was 0.5 to 1.6, and it predicted the changes between one laboratory's films no better than assuming none. In–Zn and In–Ga–Zn oxides read 0.45 to 0.75, and no oxide of Hf or Zr could be checked. Other temperatures are nearly unchecked, and the cold values can be much lower still, as Si₃N₄'s was at 100 K.", "numerical_tests": "In tests on three to fourteen oxide cells each, other k-points, a higher cutoff or HSE06 moved the value at 300 K by under 2%. Twice the atoms moved Al₂O₃'s by 2%, and SiO₂'s by −1 ± 8%. VASP's force constants, with our own sum, agreed within 3% in two cells.", "cautions": ["Some of these results are doubtful; see the notes after them."], "at_300_k_w_per_m_k": 0.807, "its_standard_error_over_the_cells": 0.02, "by_cell_at_300_k_w_per_m_k": {"1": 0.844, "2": 0.763, "3": 0.863, "4": 0.826, "5": 0.788, "6": 0.76}, "thermal_diffusivity_at_300_k_mm2_per_s": 0.304, "by_temperature_w_per_m_k": {"100 K": 0.468, "150 K": 0.608, "200 K": 0.701, "250 K": 0.764, "300 K": 0.807, "400 K": 0.86, "500 K": 0.888, "600 K": 0.905}, "notes_on_the_results": {"cautions": ["In cell 3, the Bragg reflections are near or over our limit for a glass, so there may be some crystalline order."]}}, "minimum_thermal_conductivity": {"method": "Cahill and Pohl's formula, for comparison, with the speeds of sound from Voigt's averages of VASP's r²SCAN+rVV10 elastic constants. For those a learned potential proposed how the ions follow a strain.", "known_error": "For about 75 oxides and nitrides, the value at 300 K was a median 1.0 times the measured one, and 0.7 to 1.6 for eight in ten. Such cells' Young's moduli average about a fifth under the measured ones, so the speeds are probably a tenth low.", "longitudinal_and_transverse_speeds_km_per_s": [5.04, 2.55], "at_300_k_w_per_m_k": 0.95, "at_high_temperature_w_per_m_k": 1.1}, "thermodynamics": {"method": "Our harmonic sums over the same r²SCAN+rVV10 modes of our DFT code, at constant volume.", "known_error": "They weren't checked against measurements. They leave out anharmonicity, expansion, the glass transition and the configurational entropy.", "heat_capacity_j_per_g_k": {"100 K": 0.203, "150 K": 0.292, "200 K": 0.359, "250 K": 0.409, "300 K": 0.444, "400 K": 0.489, "500 K": 0.514, "600 K": 0.529}, "vibrational_entropy_at_300_k_j_per_k_and_mole_of_atoms": 22.0, "zero_point_energy_mev_per_atom": 62.2}, "vibrations": {"method": "Our sums over the same harmonic r²SCAN+rVV10 modes and Allen–Feldman diffusivities of our DFT code, with the cells pooled. A participation ratio is 1 where all atoms share a mode's energy equally.", "known_error": "They weren't checked against measurements. In four cells of various glasses, VASP's wavenumbers agreed within about 5 cm⁻¹ (root mean square). So small a cell describes the lowest band poorly, and overstates a localised mode's participation ratio.", "columns": ["per cent of the modes", "their mean diffusivity in mm²/s", "per cent of the conductivity at 300 K", "their mean participation ratio at Γ", "per cent of the infrared intensity at Γ, by the Born charges of every cell"], "by_wavenumber_per_cm": {"0 to 50": [1.8, 0.808, 6.2, 0.18, 0.2], "50 to 100": [9.6, 0.445, 17.7, 0.3, 1.4], "100 to 150": [12.9, 0.39, 20.4, 0.34, 2.2], "150 to 200": [10.1, 0.373, 14.9, 0.38, 3.7], "200 to 250": [8.7, 0.307, 10.2, 0.41, 5.1], "250 to 300": [7.8, 0.225, 6.4, 0.37, 7.1], "300 to 350": [5.8, 0.183, 3.7, 0.28, 9.8], "350 to 400": [5.4, 0.189, 3.3, 0.24, 14.5], "400 to 450": [6.0, 0.214, 3.8, 0.23, 13.9], "450 to 500": [6.4, 0.223, 4.0, 0.25, 13.9], "500 to 550": [6.3, 0.222, 3.5, 0.23, 9.3], "550 to 600": [5.8, 0.192, 2.6, 0.22, 6.1], "600 to 650": [5.5, 0.173, 2.0, 0.17, 6.3], "650 to 700": [4.2, 0.131, 1.0, 0.13, 3.4], "700 to 750": [2.8, 0.062, 0.3, 0.08, 2.2], "750 to 800": [0.9, 0.028, 0.0, 0.03, 0.9], "800 to 850": [0.1, 0.02, 0.0, null, 0.0]}}, "dielectric_response": {"method": "Perturbation theory in r²SCAN+rVV10 by our DFT code, on a shifted 2×2×2 mesh, with the ions' part from the harmonic modes at Γ. One soft mode can dominate that part in a cell, so these are medians over every cell.", "known_error": "These weren't themselves checked against measurements. In 356 oxide cells both constants were a median 2% above those of a method in VASP, whose static constant erred by about 25% against measured oxides. That one was 1.6 to 1.8 times too high for five of nine films with much La or Zr, and only 0.4 to 0.6 of the four highest measured constants, those of Nb₂O₅, SrTa₂O₆, LaLuO₃ and a bismuth borate.", "electronic_dielectric_constant": 4.21, "static_dielectric_constant": 14.9, "mean_born_charges_e": {"Ga": 2.93, "O": -2.05, "Sn": 3.91, "Zn": 2.16}}, "run_times": ["r²SCAN+rVV10 relaxation, perturbation theory with a field and Allen–Feldman sums in our DFT code, 6 runs (100 to 102 atoms): 633 to 746 s each on 16 vCPUs (AMD EPYC)."]}